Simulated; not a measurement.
{"subject": "Diffusion of one Cu adatom on Cu(100) with Cr in a quarter of its top layer", "series": ["Adatoms on Cu(100) with Cr in a quarter of its top layer, in which the adatom changes", "Cu adatoms on Cu(100), with a solute in a quarter of its top layer, in which the solute changes"], "substrate": "The cell has Cr₄Cu₇₆ and one adatom, in 10.08 × 10.08 Å at 90°, and is 22.6 Å high. It was cut from the fcc crystal (a = 3.564 Å in PBEsol), with close-packed rows along x, and its lowest 32 atoms are held. The added element's arrangement is a chosen model, p(2×2), and wasn't compared with others, such as mixed, clustered or misfitted ones. In PBEsol the slab's moments of over 0.3 μB are of both signs. The clean slab was relaxed in each semilocal method, also from one random shake, which found nothing lower by over 0.02 eV. No other reconstruction was tried, whatever the real face does.", "method": {"PBEsol": "Plane-wave PAW in the DFT code, with a cutoff of 420 eV (the middle of a smooth one), 3 × 3 k-points centred on Γ, Gaussian smearing of 0.15 eV extrapolated to zero, and a dipole correction. Spin is collinear, with a free moment. Each site and saddle is converged to 0.03 eV/Å on DFT's own forces, and each saddle's DFT curvature along its path is negative or nearly zero, unless a doubt says otherwise. Forces had an SCF tolerance of 1e-6 eV an atom, which is looser than the default. Each energy had the default, and the program's search for lower electronic states. In a magnetic slab that search keeps the order of the slab's moments.", "r²SCAN+rVV10": "Converged in the same way at its own lattice constant (-0.1%), with a cutoff of 510 eV. Its points began at PBEsol's, and it had no search of its own for other sites or paths.", "RPBE": "Converged in the same way at its own lattice constant (+3.1%), with a cutoff of 420 eV. Its points began at PBEsol's, and it had no search of its own for other sites or paths.", "search": "The learned potential PET-OMat-S v1.0.0, corrected to this case's 37 PBEsol points, proposed the structures. From 15 unlike places it found 2 sites and traced 7 paths between sites, and 6 exchanges with one surface atom, of which DFT followed the lowest if it came within about 0.6 eV of the hops. Every energy here is DFT's, but which sites a saddle joins, and the stability of each point in other directions, rest on that corrected potential.", "left_out": "The energies have no zero-point or thermal part, and no spin–orbit coupling. The cell is neutral, and the surface has no defects but those named."}, "known_errors": ["No measurement on a strained, capped, alloyed or partly covered metal was compared. Against 87 measured barriers on flat faces, mostly of metals, r²SCAN+rVV10's median error is 26% (0.08 eV), more often too high than too low, which misses our mark of 20%. Between cases that share an adatom or a substrate and differ by over 0.1 eV, it has the right order in 169 of 186 pairs, with a mean error of 47% of the mean difference. The measurements have errors too, and those of different laboratories sometimes differ severalfold. On the 67 that all three have, the median errors are 25% in r²SCAN+rVV10, 26% in PBEsol and 19% in RPBE.", "Against 26 measured adsorption energies of metal atoms, nearly all on metals, r²SCAN+rVV10's median error is 26% (0.53 eV; always guessing the measured median gives 15%), and it binds too strongly in 21. That misses our mark of 10%.", "A harder search from other starts, begun on another potential, was made for 24 random cases of this sort. It changed none of 31 barriers by over 0.03 eV, and 2 more had a value in only one of the searches. Rearranged structures are only met by chance, and it met one over 0.1 eV below the usual search's lowest in 1 of those cases. In one its lowest site was 1.6 eV (20%) higher.", "In 15 random cases on flat metals, two more layers with a finer k-mesh and more vacuum changed barriers by a mean of 0.01 eV (2% of their mean size) and at most 0.03 eV, and adsorption energies by a mean of 0.04 eV (1% or less of their mean size) and at most 0.14 eV. In 1 case the larger cell gave no barrier. In one more the two cells' lowest sites were unlike structures, 2.8 eV apart.", "In 11 random cases on flat metals, a wider cell changed barriers by a mean of 0.01 eV (3% of their mean size) and at most 0.07 eV, and adsorption energies by a mean of 0.04 eV (1% of their mean size) and at most 0.11 eV. In one more the two cells' lowest sites were unlike structures, 1.1 eV apart."], "meanings": "An adsorption energy is from the clean slab and the free atom, and is negative where the atom binds. A barrier for hopping is the highest saddle on the lowest route that was found from the adatom's lowest site to a copy of it, less that site's energy. A structure counts as rearranged, and not as a site, if an atom of the slab has left its place, or if the adatom lies over 2 Å below where it would touch the slab from above (by covalent radii). In an exchange the adatom takes a surface atom's place, and that atom becomes the adatom. Its barrier also counts from the lowest site.", "energies_eV": {"barrier for hopping, in the easiest direction": {"PBEsol": 0.624, "r²SCAN+rVV10": 0.62, "RPBE": 0.485}, "barrier for exchange with a surface atom": {"PBEsol": 0.861, "r²SCAN+rVV10": 0.872, "RPBE": 0.721}, "adsorption energy": {"PBEsol": -3.435, "r²SCAN+rVV10": -3.427, "RPBE": -2.562}}, "agreement_between_methods": ["The barrier for hopping spans 0.139 eV among these 3 methods, or 24% of their mean size.", "The adsorption energy spans 0.873 eV among these 3 methods, or 28% of their mean size.", "Of the easiest hop and exchange, the easiest hop is lower in PBEsol, r²SCAN+rVV10 and RPBE.", "They agree on the sign of each energy that more than one of them gives."], "rates_per_second": {"about": "At 25, 100, 250 and 400 °C, for crossing one copy of that saddle from the site that its barrier counts from, by transition-state theory with no tunnelling or recrossing. Every method takes PBEsol's prefactors, which treat the adatom alone, on a held slab, as a quantum harmonic oscillator. The prefactors haven't been checked against measurements, and an error of 0.1 eV in a barrier changes a rate 49-fold at 25 °C and 5.6-fold at 400 °C.", "hopping, in the easiest direction": {"prefactor": "4.2e12, 4.2e12, 4.2e12, 4.2e12 (from vibrations of 3.4, 3.9 and 5.1 THz at the site, and 2.9 and 5.6 THz across the saddle)", "PBEsol": "1.2e2, 1.6e4, 4.1e6, 8.9e7", "r²SCAN+rVV10": "1.4e2, 1.8e4, 4.4e6, 9.5e7", "RPBE": "2.7e4, 1.2e6, 8.9e7, 9.7e8", "fastest_over_slowest": "2.2e2, 75, 22, 11"}, "exchange with a surface atom": {"prefactor": "4.2e12, 4.2e12, 4.2e12, 4.2e12 (assumed to be that for hopping in the easiest direction, so these rates may be tenfold off or more)", "PBEsol": "1.2e-2, 9.8e0, 2.1e4, 1.5e6", "r²SCAN+rVV10": "7.6e-3, 7.0e0, 1.7e4, 1.2e6", "RPBE": "2.7e0, 7.6e2, 4.7e5, 1.7e7", "fastest_over_slowest": "3.6e2, 1.1e2, 28, 14"}}, "routes_in_PBEsol": {"barrier for hopping, in the easiest direction": "Routes of this height span the whole plane. On the corrected potential one of them has 2 moves, of 2.7 and 2.3 Å, and advances by (0.0, 5.0) Å.", "barrier for exchange with a surface atom": "On the corrected potential the Cu atom that is pushed out ends 3.2 Å from where the adatom was."}, "sites_and_saddles_in_PBEsol": {"lowest site": {"place": "a fourfold hollow", "nearest_neighbours_A": "1 Cu at 2.36, 1 Cu at 2.40, 1 Cu at 2.41, 1 Cr at 2.48", "height_over_the_clean_slab's_outermost_atom_A": 1.44, "most_displaced_atom_of_the_slab": "Cu, by 0.09 Å", "adatom's_Bader_charge_e": -0.12, "adatom's_Hirshfeld_moment_muB_along_the_top_layer's": -0.11, "change_in_the_work_function_eV": -0.07, "atoms_around_the_adatom_A": "Cu 0.00 0.00 0.00; Cu 1.20 1.21 -1.63; Cu -1.37 1.12 -1.62; Cu 1.12 -1.36 -1.64; Cr -1.42 -1.42 -1.45; Cu -0.12 -0.12 -3.41; Cr -1.37 3.64 -1.43; Cr 3.64 -1.37 -1.43; Cu 2.40 -0.11 -3.39; Cu -0.12 2.40 -3.39"}, "saddle of the hop": {"energy_over_the_lowest_site_eV": 0.624, "place": "0.4 Å from a bridge", "nearest_neighbours_A": "1 Cu at 2.26, 1 Cr at 2.43", "height_over_the_clean_slab's_outermost_atom_A": 1.77, "most_displaced_atom_of_the_slab": "Cu, by 0.07 Å", "adatom's_Bader_charge_e": -0.11, "adatom's_Hirshfeld_moment_muB_along_the_top_layer's": -0.12, "change_in_the_work_function_eV": -0.14, "adatom's_rough_share_of_the_motion_along_the_path": 0.94, "atoms_around_the_adatom_A": "Cu 0.00 0.00 0.00; Cu 0.90 0.00 -2.07; Cr -1.64 0.00 -1.80; Cu 0.86 2.49 -1.91; Cu 0.86 -2.49 -1.91; Cu -1.65 -2.51 -1.98; Cu -1.65 2.51 -1.98; Cr 3.38 0.00 -1.75; Cu -0.40 -1.27 -3.75; Cu -0.40 1.27 -3.75"}, "saddle of the exchange": {"energy_over_the_lowest_site_eV": 0.861, "nearest_neighbours_A": "1 Cu at 2.26, 2 Cu at 2.28, 1 Cr at 2.55, 1 Cu at 2.68", "height_over_the_clean_slab's_outermost_atom_A": 0.75, "most_displaced_atom_of_the_slab": "Cu, by 1.47 Å, with its neighbours 1 Cu at 2.26, 2 Cu at 2.28, 1 Cr at 2.55, 1 Cu at 2.68 Å", "adatom's_Bader_charge_e": -0.13, "adatom's_Hirshfeld_moment_muB_along_the_top_layer's": -0.07, "change_in_the_work_function_eV": 0.12, "adatom's_rough_share_of_the_motion_along_the_path": 0.45, "atoms_around_the_adatom_A": "Cu 0.00 0.00 0.00; Cu -1.59 -1.62 0.00; Cu -0.84 1.87 -1.01; Cu 1.87 -0.85 -0.98; Cr 1.74 1.72 -0.74; Cu 0.44 0.43 -2.61; Cu -2.05 0.45 -2.65; Cu 0.46 -2.06 -2.65; Cu -3.46 -0.76 -0.98; Cu -0.75 -3.48 -1.01; Cr -3.32 1.72 -0.74; Cr 1.74 -3.34 -0.74; Cu -2.03 -2.04 -2.61; Cu 0.48 2.96 -2.73; Cu 2.98 0.46 -2.72"}, "other site 1": {"energy_over_the_lowest_site_eV": 0.0, "place": "a fourfold hollow", "nearest_neighbours_A": "1 Cu at 2.36, 1 Cu at 2.40, 1 Cu at 2.41, 1 Cr at 2.48", "height_over_the_clean_slab's_outermost_atom_A": 1.44, "most_displaced_atom_of_the_slab": "Cu, by 0.09 Å", "adatom's_Bader_charge_e": -0.12, "adatom's_Hirshfeld_moment_muB_along_the_top_layer's": -0.1, "change_in_the_work_function_eV": -0.07, "atoms_around_the_adatom_A": "Cu 0.00 0.00 0.00; Cu 1.20 1.21 -1.63; Cu -1.37 1.12 -1.62; Cu 1.12 -1.37 -1.64; Cr -1.43 -1.42 -1.45; Cu -0.13 -0.12 -3.41; Cr -1.37 3.64 -1.43; Cr 3.64 -1.37 -1.43; Cu 2.40 -0.11 -3.39; Cu -0.12 2.40 -3.39"}}, "clean_surface": {"work_function_eV": {"PBEsol": 4.46, "r²SCAN+rVV10": 4.4, "RPBE": 4.14}, "top_layer's_d_band_centre_from_the_Fermi_level_eV": {"PBEsol": {"Cr": 0.44, "Cu": -2.53}}, "largest_Hirshfeld_moment_of_an_atom_muB": {"PBEsol": 3.77, "r²SCAN+rVV10": 4.05, "RPBE": 3.98}}, "free_atom": {"moment_muB": {"PBEsol": 1.0, "r²SCAN+rVV10": 1.0, "RPBE": 1.0}}, "run_times": ["r²SCAN+rVV10 relaxation of a bulk metal in the DFT code (1 atoms): 8 s on 8 vCPUs (AMD EPYC).", "r²SCAN+rVV10 relaxation of a clean slab (80 atoms): 1,005 s on 16 vCPUs (AMD EPYC).", "PBEsol relaxation of a bulk metal in the DFT code (1 atoms): 7 s on 8 vCPUs (AMD EPYC).", "PBEsol relaxation of a clean slab, 2 runs (80 atoms): 87 to 906 s each on 16 vCPUs (Intel Xeon).", "search for sites and paths on the learned potential PET-OMat-S v1.0.0 (81 atoms): 262 s on 8 vCPUs (AMD EPYC).", "PBEsol single points that steer the search in the DFT code, 14 runs (81 atoms): 49 to 250 s each on 16 vCPUs (AMD EPYC, Intel Xeon).", "search for sites and paths on the learned potential PET-OMat-S v1.0.0, corrected to the DFT points so far, 4 runs (81 atoms): 184 to 1,191 s each on 8 vCPUs (AMD EPYC).", "PBEsol points that settle a minimum, and its search for lower states, in the DFT code, 2 runs (81 atoms): 1,112 to 1,136 s each on 16 vCPUs (Intel Xeon).", "PBEsol points that settle a saddle, and its search for lower states, in the DFT code, 4 runs (81 atoms): 596 to 1,516 s each on 16 vCPUs (AMD EPYC, Intel Xeon).", "PBEsol single point of a clean slab, with the search for lower states, in the DFT code (80 atoms): 1,158 s on 16 vCPUs (AMD EPYC).", "PBEsol states of a free atom in the DFT code (1 atoms): 11 s on 8 vCPUs (AMD EPYC).", "PBEsol single points for the adatom's vibrations in the DFT code, 3 runs (81 atoms): 264 to 435 s each on 16 vCPUs (AMD EPYC, Intel Xeon).", "r²SCAN+rVV10 single point of a clean slab, with the search for lower states, in the DFT code (80 atoms): 1,467 s on 16 vCPUs (Intel Xeon).", "r²SCAN+rVV10 states of a free atom in the DFT code (1 atoms): 30 s on 8 vCPUs (AMD EPYC).", "r²SCAN+rVV10 points that settle a saddle, and its search for lower states, in the DFT code, 4 runs (81 atoms): 1,737 to 3,873 s each on 16 vCPUs (AMD EPYC, Intel Xeon).", "r²SCAN+rVV10 points that settle a minimum, and its search for lower states, in the DFT code, 2 runs (81 atoms): 1,184 to 1,401 s each on 16 vCPUs (Intel Xeon).", "RPBE relaxation of a bulk metal in the DFT code (1 atoms): 6 s on 8 vCPUs (AMD EPYC).", "RPBE relaxation of a clean slab, 2 runs (80 atoms): 49 to 992 s each on 16 vCPUs (AMD EPYC).", "RPBE single point of a clean slab, with the search for lower states, in the DFT code (80 atoms): 1,362 s on 16 vCPUs (Intel Xeon).", "RPBE states of a free atom in the DFT code (1 atoms): 11 s on 8 vCPUs (AMD EPYC).", "RPBE points that settle a saddle, and its search for lower states, in the DFT code, 4 runs (81 atoms): 879 to 1,473 s each on 16 vCPUs (AMD EPYC, Intel Xeon).", "RPBE points that settle a minimum, and its search for lower states, in the DFT code, 2 runs (81 atoms): 579 to 1,270 s each on 16 vCPUs (AMD EPYC)."]}